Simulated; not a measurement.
{"formula": "Y6MgIn5", "space_group": "Cmmm", "property": "orbital make-up of the electronic states", "method": {"name": "r²SCAN, with Löwdin's projections of the states", "program": "our DFT code", "known_error": "In our tests on 61 crystals, our DFT code and VASP agreed within 0.05 eV on a centre and 1 point on a share nine times in ten, but another choice of orbitals often changes a share by 10 to 60% of itself, and typically moves a centre by 0.1 eV, or by 0.3 for an early metal's d and 0.7 for a metal's p."}, "notes": ["Our DFT code projects the states on free atoms' orbitals, made orthogonal by Löwdin's method, and our own script averages over energy, so counts and shares are approximate.", "A shell's centre is the mean energy of the middle 80% of its filled states, over all its element's atoms, and its marks are the means around their 10% and 90% points. Its count includes its share of the bonds, so a formally empty shell has one too.", "Energies are from the Fermi level, and states are counted down to −17 eV. A shell may have gaps between its marks, so its centre is a mean and needn't be a level. Weight in a distant band can pull a mark far out, and the centre too.", "Densities of states are of both spins, and are converged to about 5%, except beside narrow peaks and in dips. Those at the Fermi level are averaged over about 0.1 eV, so beside a steep edge they take in its tail.", "The rest of the states lies in shells that aren't named, such as most elements' outer s, or in no orbital, as between the atoms. Most metals' empty p shells aren't projected on, so their neighbours' counts and shares take in part of that weight.", "The d shell of Y is wide enough to take in part of the neighbours' states, so its weight in the filled states and at the Fermi level can be too high.", "These states are calculated without spin–orbit coupling, which would split In 5p."], "values": {"filled_shells": {"Y 4d": {"electrons_per_atom": 2.2, "centre_eV": -1.84, "lower_mark_eV": -5.3, "upper_mark_eV": -0.3}, "In 5s": {"electrons_per_atom": 1.2, "centre_eV": -5.9, "lower_mark_eV": -7.2, "upper_mark_eV": -3.5}, "In 5p": {"electrons_per_atom": 2.3, "centre_eV": -2.12, "lower_mark_eV": -4.9, "upper_mark_eV": -0.7}}, "states_at_the_fermi_level_per_eV_per_atom": 0.47, "mean_states_per_eV_per_atom_in_ranges_from_the_fermi_level": {"−1.5 to 0 eV": 0.59, "−0.3 to 0 eV": 0.55, "0 to 0.3 eV": 0.47, "0 to 1.5 eV": 0.96}, "shares_at_the_fermi_level_percent": {"Y 4d": 77, "In 5p": 13, "In 5s": 2, "the rest": 8}, "states_at_the_fermi_level_per_eV_per_atom_of_its_element": {"Y 4d": 0.73, "In 5s": 0.027, "In 5p": 0.15}}, "structure": {"cell": {"a": 5.293, "b": 15.945, "c": 7.53}, "sites": [["Y", "4k", 0, 0, 0.2555], ["Y", "8n", 0, 0.331, 0.2484], ["Mg", "2b", 0.5, 0, 0], ["In", "2c", 0.5, 0, 0.5], ["In", "4i", 0, 0.1589, 0], ["In", "4j", 0, 0.1663, 0.5]], "relaxed_in": "r²SCAN", "starting_structure": "a calculated one from the Alexandria database"}, "ground_state": {"method": "r²SCAN", "program": "our DFT code", "energy_above_hull_meV_per_atom": 31, "magnetic_order": "none"}, "notes_on_the_results": {"notes": ["Within 1.5 eV of the Fermi level the density of states, per eV and atom and averaged over about 0.1 eV, is highest (1.44) at +0.85 eV. Within 1.5 eV of the Fermi level it is lowest (0.45) at +0.25 eV."]}, "run_times": {"this_property": ["Our DFT code, r²SCAN single point with density of states (12 atoms, 245 k-points, 1,521-point k-mesh for the density of states): 57 s on 16 vCPUs (AMD EPYC)."]}}